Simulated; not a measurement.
{"formula": "Y3Cu4Sn2Si2", "space_group": "Immm", "property": "optical response and colour of a metal", "method": {"name": "r²SCAN", "program": "dft", "known_error": "In our tests on 21 metals, its reflectance near 633 nm missed the measured one by 4 percentage points in the median, but by 19 to 28 in copper, TiN and AuAl₂, and in an earlier test by 38 in VN."}, "notes": ["The spectrum is that of independent particles, without local fields or spin–orbit coupling. The free electrons' damping isn't calculated, but taken as 0.1 eV. The transitions between bands are smeared by 0.1 eV, and their lifetimes, which would smooth peaks and dips, are left out.", "A reflectance is a flat surface's at normal incidence, and the colour is that of its mirror reflection in daylight. They and ε are means over polarisations. The film is free-standing and has that mean ε, and the sunlight is AM1.5G. The sphere is far smaller than the wavelength, and a value for a range is a mean over photon energy.", "r²SCAN puts the filled d bands of Cu too high, so any transitions from them begin too low, in a true metal by some tenths of an eV.", "The lowest plasmon is taken as the first energy at which ε₁ rises through zero with an ε₂ under 2, or under 5 if that zero is sharp. The strongest peak of energy loss can lie far higher. Over 8 eV ε₁ often grazes zero, so the plasmon can be many eV wide, and another zero could have counted. Its energy hasn't been tested against measurement."], "structure": {"cell": {"a": 4.318, "b": 6.625, "c": 14.322}, "sites": [["Y", "2a", 0, 0, 0], ["Y", "4j", 0.5, 0, 0.3747], ["Cu", "8l", 0, 0.3122, 0.3471], ["Sn", "4i", 0, 0, 0.2181], ["Si", "4h", 0, 0.1816, 0.5]], "relaxed_in": "r²SCAN", "starting_structure": "a calculated one from the Open Quantum Materials Database"}, "values": {"unscreened_plasma_energy_of_free_electrons_eV": 3.02, "least_unscreened_plasma_energy_over_polarisations_eV": 2.27, "polarisation_of_plasmon_and_onset": "along a", "lowest_plasmon_eV": 14.64, "interband_onset_eV": null, "reflectance_percent": {"450 nm": 49, "550 nm": 49, "633 nm": 52, "650 nm": 52}, "permittivity_at_633_nm": {"ε1": 3.7, "ε2": 21}, "interband_ε2": {"0.5 eV": 31, "0.75 eV": 20, "1 eV": 18, "1.25 eV": 23, "1.5 eV": 23, "2 eV": 20, "3 eV": 15, "5 eV": 9.4}, "colour_CIELAB": {"L*": 75, "a*": 2, "b*": 0, "C*": 2}, "sunlight_absorbed_by_an_opaque_piece_percent": 49, "daylight_through_a_10_nm_film_percent": 24, "width_of_hyperbolic_range_eV": 0.0, "absorption_of_a_small_sphere_in_water_um2_per_um3": {"400 to 700 nm": 13, "700 to 1350 nm": 4.9}, "mean_interband_ε2_from_800_to_2500_nm": 22}, "ground_state": {"method": "r²SCAN", "program": "dft", "energy_above_hull_meV_per_atom": 17, "magnetic_order": "none"}, "notes_on_the_results": {"notes": ["The free electrons' plasma energy is 3.02 eV (4.0 along a, 2.5 along b and 2.3 along c). The plasmon is given for light polarised along a, where the crystal conducts best. That polarisation's ε₁ first rises through zero at 1.00 eV, but with an ε₂ of 13 that is too damped to count as a plasmon. The lowest zero that is sharp, or has little loss, is the plasmon at 14.64 eV.", "Up to 8 eV, the mean ε₂ of the transitions between bands has a local peak of 25 at 1.4 eV. For light polarised along a, the ε₂ of the transitions between bands is already over 1 at 0.3 eV, the lowest energy that is looked at, so no onset is given. A clear window, in which it stays under 1 just above the plasmon, is looked for only where the plasmon lies under 5 eV.", "At 633 nm, depending on the polarisation, it reflects 47% along a, 57% along b and 51% along c, a contrast of 10 points.", "The absorption of a small sphere of it in water has no strong, clear peak between 0.5 and 5 eV, but rises to 55 μm² per μm³ by 5 eV. The sphere's plasmon needs ε₁ near −3.5 and a small ε₂.", "From 2.67 eV to 3.82 eV, ε₁ is negative for one polarisation and positive for another, and that is the widest of several such stretches. But to count as hyperbolic it has to be larger in size than ε₂ in both, and no such range is 0.05 eV wide. Within that stretch it comes nearest at 3.51 eV, where ε is 3.8 + 18i along a, −2.8 + 13i along b and 0.79 + 13i along c."]}, "run_times": {"this_property": ["r²SCAN single point with independent-particle optics (11 atoms, 320 k-points, 160-point k-mesh for the optics, 148 bands, k·p interpolation between the k-points): 1.9 min on 4 vCPUs (AMD EPYC)."]}}